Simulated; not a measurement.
{"formula": "MgCO3", "space_group": "R-3c", "property": "Raman spectrum", "method": {"name": "harmonic modes at Γ, from force constants, Born charges and Raman tensors by perturbation theory in r²SCAN, with Placzek's formula for a powder's areas at 532 nm and 300 K, off resonance", "program": "The DFT code, with our own scripts for the modes, their symmetries and their areas", "known_error": "In our tests on 40 insulators, half of 110 measured Raman lines were met within 1.4%, and nine in ten within 7%; the line of largest area was the one that is measured strongest in 8 of 10 crystals (whose spectra we took from memory), and no efficiency was set against a measured one."}, "notes": ["Strongest means of largest area. Widths aren't calculated, and a narrow line may stand taller.", "Only a few kinds of bond are examined in naming a mode's motion, so it may also stretch others.", "The remaining notes are on the crystal's structure and ground state.", "The gap in r²SCAN is typically 20 to 30% too narrow, by our tests."], "caution": "The crystal's structure or ground state is in some doubt; see the notes after the results.", "values": {"lines_allowed_by_symmetry": 5, "strongest_line_cm-1": 1104, "strongest_line_percent_of_area": 62, "strongest_line_efficiency_1e-9_per_cm_per_sr": 41, "total_efficiency_1e-9_per_cm_per_sr": 66, "lines": [{"frequency_cm-1": 218, "symmetry": "Eg", "area_percent_of_strongest": 4, "kinetic_energy_and_motion": "O 82%, C 18%; shifts CO₃ groups"}, {"frequency_cm-1": 337, "symmetry": "Eg", "area_percent_of_strongest": 39, "kinetic_energy_and_motion": "O 99%; turns CO₃ groups"}, {"frequency_cm-1": 736, "symmetry": "Eg", "area_percent_of_strongest": 14, "kinetic_energy_and_motion": "O 93%; bends CO₃ groups"}, {"frequency_cm-1": 1104, "symmetry": "A1g", "area_percent_of_strongest": 100, "kinetic_energy_and_motion": "O 100%; stretches C–O symmetrically"}, {"frequency_cm-1": 1458, "symmetry": "Eg", "area_percent_of_strongest": 5, "kinetic_energy_and_motion": "C 75%, O 25%; stretches C–O antisymmetrically"}], "optical_modes_by_where_symmetry_allows_them": {"Raman": "A1g + 4Eg", "infrared": "3A2u + 5Eu", "neither Raman nor infrared": "2A1u + 3A2g"}, "mean_electronic_permittivity": 2.66}, "structure": {"cell": {"a": 4.636, "c": 14.949}, "sites": [["Mg", "6b", 0, 0, 0], ["C", "6a", 0, 0, 0.25], ["O", "18e", 0.277, 0, 0.25]], "relaxed_in": "r²SCAN", "starting_structure": "a measured one from the Crystallography Open Database"}, "measured": ["The measured highest Raman-active phonon that isn't an LO mode is 1446 cm⁻¹, at room temperature, by Raman scattering, on a single crystal (Liang et al., Minerals, 2023).", "A measured frequency includes anharmonicity, which a harmonic one leaves out, and a mode that the measurement doesn't see can lie higher."], "ground_state": {"method": "r²SCAN", "program": "dft", "energy_above_hull_meV_per_atom": 0, "magnetic_order": "none"}, "notes_on_the_results": {"notes": ["This crystal's measured lines, matched by symmetry and order, are as quoted by Morita et al. (PMC10783172).", "In the vibration at 1104 cm⁻¹, with the largest move of an atom taken as 0.1 Å, the first-order changes of length include +0.10 Å for C–O (1.28 Å long) and −0.05 Å for Mg–O (2.10 Å long).", "A separate calculation of its harmonic spectrum, by frozen waves, found no imaginary mode at its own wavevectors.", "The remaining notes are on the crystal's structure and ground state.", "Learned potentials relaxed some other structures of this formula and put them higher, and DFT didn't calculate them, so one may still be lower."]}, "run_times": {"this_property": ["r²SCAN DFPT Γ-point phonons, permittivity and Born charges with their ground state (10 atoms, 100 k-points, further k-points of its own for the field's response): 9 s on 16 vCPUs (AMD EPYC).", "r²SCAN DFPT Raman tensors and χ⁽²⁾ with their ground state (10 atoms, 4×4×4 k-mesh, further k-points of its own for the field's response): 18 s on 16 vCPUs (AMD EPYC).", "Together these used 7.2 vCPU-minutes."]}}